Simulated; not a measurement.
{"material": "amorphous SiO₂/largely crystalline HfO₂ with an oxide layer of 75% Nb and 25% Zr", "family": "dipole layers between amorphous silica and largely crystalline hafnia", "design": {"dopant": "Nb", "codopant": "Zr", "share": 25}, "added_cations_1e14_per_cm2": {"Nb": 5.44, "Zr": 1.81}, "method": "Learned potentials made this structure. NEP89 quenched the two films, and PET-MAD relaxed them, and then, with every mass set to 25 u, melted the middle of the stack at 5000 K, held it at 3200 K for 4.5 ps, cooled it to 1400 K in 9 ps and then to 100 K, and relaxed it. r²SCAN at 500 eV (PAW, Γ point, dipole correction) then relaxed it for up to 12 steps, towards 0.12 eV/Å. Atoms tagged 0 stayed where the potentials put them, and those tagged 2 moved as one body. The undoped stacks' and crystalline oxides' values were calculated beforehand in the DFT code, with the same PAW files. A threshold shift is the vacuum step of a blank, which is the same stack with a layer of HfO₂, less this stack's.", "check_against_measurements": "This method missed its check: for six elements, differences between mean shifts were 0.32 V off, where 0.25 was allowed and predicting no change gives 0.44. That supports a large change's direction, and not its size. The other quantities are unchecked. No measured shift was compared for Nb. No measured shift was compared for Zr.", "limits": "There is no silicon channel, gate metal or fixed charge, and the layer was put at the interface by hand. The potentials have no explicit long-range electrostatics. PET-MAD's energies favour large dipoles more than r²SCAN's do, so it probably exaggerates differences between layers. The slab's free faces can set its gap. The melt's height is fixed by an assumed volume for each oxide, which the added thickness mostly repeats.", "note": "This is one small glass. Its step scatters from glass to glass by 0.6 to 1.2 V, depending on the layer, so only the mean of many is a prediction. A state's shares are as the DFT code divides it among the atoms, and another division would give other shares.", "zero_of_the_shifts": "The blank only adds HfO₂ to HfO₂, which should shift nothing, yet its vacuum step lies 0.26 ± 0.05 V from that of the stack with no layer, for an unknown cause. So the zero of these shifts is unsure by about that much, and those from the blank were mostly more negative than the measured ones. This layer's mean shift is negative from the blank and positive from the stack with no layer, so the calculation doesn't show which way it moves a threshold.", "threshold_shift_of_all_cells_V": {"mean": -0.156, "standard_error": 0.06, "cells": 126, "mean_from_the_stack_with_no_layer": 0.112}, "r2SCAN": {"vacuum_step_hafnia_less_silica_eV": -1.074, "slab_gap_eV": 3.721, "highest_filled_state_shares": {"Si": 0.0, "O": 0.95, "Hf": 0.03, "Nb": 0.02, "Zr": 0.0}, "lowest_empty_state_shares": {"Si": 0.0, "O": 0.33, "Hf": 0.09, "Nb": 0.57, "Zr": 0.01}, "threshold_shift_V": -0.344, "largest_force_left_eV_per_angstrom": 0.116, "dopants": {"Nb": {"effective_coordination_number": 4.7, "oxygen_bond_angstrom": 1.92, "share_of_its_oxygens_on_Si": 0.27, "share_of_its_oxygens_on_Hf": 0.57}, "Zr": {"effective_coordination_number": 4.37, "oxygen_bond_angstrom": 2.032, "share_of_its_oxygens_on_Si": 0.44, "share_of_its_oxygens_on_Hf": 0.22}}, "Si_O_Si_bridges": 40, "oxygens_on_one_Si": 16, "O_O_bonds": 0}, "structure_from_the_learned_potentials": {"cell_angstrom": [10.5, 10.5, 30.0], "elements": "Si O O Si Si Si Si O O Si Si O Si O O O O O O Si O O Si O O O O Si O Si O Si O O O O O O Si O O O Si O Si O Si Si O Si O Si Si O O Si O O O O O O O Si O Si O O O O O O O O O Hf Hf Hf O O O Hf O Hf O Hf O Hf Hf Hf O O O Hf O O Hf Hf O O Hf Hf O O O Hf O O Hf O O Hf O O O O O Hf Hf O O Hf O O Hf O O Hf Hf O O O O O O O O O O O Hf O O O Nb O O O Nb O O O O O O O O Zr O Nb Nb Zr O Nb O O O Nb O O O", "tags": "000110000011010101110110011001011111011101001111100011011110010010101010121212222212222122112112112121211122111211212122112212222111211211211122111111111111111111111111111", "positions_angstrom": [[0.76, 0.581, 6.124], [4.452, 4.374, 8.29], [8.65, 3.185, 7.013], [0.828, 5.813, 12.759], [9.471, 4.576, 10.834], [4.683, 7.5, 6.824], [5.706, 1.906, 6.217], [0.191, 9.733, 6.831], [2.17, 0.05, 5.472], [8.631, 1.666, 6.424], [6.705, 8.912, 10.138], [3.283, 2.813, 14.903], [9.533, 9.768, 7.974], [8.722, 2.088, 15.773], [4.379, 6.017, 6.211], [10.338, 5.823, 11.454], [1.183, 1.844, 7.05], [1.805, 1.749, 11.693], [7.963, 4.676, 11.442], [7.142, 4.369, 12.852], [5.341, 3.475, 5.952], [5.808, 9.998, 9.289], [9.926, 5.839, 15.658], [3.704, 10.429, 7.727], [3.813, 7.754, 8.18], [1.749, 7.146, 12.547], [2.056, 8.222, 10.08], [9.352, 4.511, 7.617], [2.787, 3.875, 6.314], [3.029, 9.483, 16.858], [4.206, 8.718, 5.833], [8.71, 1.865, 14.153], [10.319, 9.899, 9.357], [8.874, 4.601, 15.824], [9.74, 0.903, 11.394], [10.3, 3.36, 11.433], [7.197, 1.58, 5.674], [5.884, 8.715, 11.506], [3.207, 4.322, 9.35], [4.556, 7.07, 13.542], [8.646, 0.603, 7.667], [2.877, 4.802, 17.717], [1.56, 3.396, 7.261], [2.054, 3.38, 8.806], [3.187, 7.179, 9.582], [4.165, 8.715, 17.752], [1.628, 8.477, 11.627], [3.365, 2.076, 11.33], [2.817, 9.407, 12.243], [7.62, 7.162, 7.972], [9.89, 1.242, 5.431], [4.726, 0.668, 8.757], [9.657, 9.922, 10.823], [7.383, 3.319, 19.306], [8.622, 8.436, 7.969], [0.235, 1.977, 12.063], [6.979, 7.407, 9.484], [3.916, 1.312, 9.991], [3.55, 3.719, 10.845], [9.582, 4.357, 9.213], [0.354, 4.46, 6.982], [2.019, 4.711, 12.882], [4.675, 0.869, 5.497], [4.265, 4.461, 6.666], [8.123, 9.495, 10.65], [3.661, 10.243, 6.102], [2.47, 5.756, 9.296], [8.454, 5.859, 7.388], [0.116, 9.002, 11.753], [5.608, 1.663, 7.834], [7.224, 5.533, 13.978], [6.298, 7.531, 7.085], [10.264, 5.195, 20.871], [6.575, 1.635, 24.567], [2.222, 7.058, 18.644], [5.137, 1.634, 23.041], [3.774, 10.3, 20.477], [10.392, 5.129, 23.037], [6.249, 10.383, 22.754], [9.02, 5.128, 24.505], [3.723, 6.889, 22.561], [10.387, 1.633, 23.038], [0.682, 5.453, 16.622], [5.134, 8.635, 23.046], [3.721, 10.387, 22.558], [7.722, 10.382, 24.139], [8.981, 3.374, 22.553], [3.546, 6.869, 20.408], [7.725, 6.881, 24.139], [7.725, 3.378, 24.137], [4.756, 1.635, 20.971], [5.535, 4.355, 12.554], [3.764, 8.639, 24.519], [0.936, 5.321, 18.883], [10.398, 10.361, 19.145], [8.975, 6.884, 22.554], [0.92, 8.638, 19.239], [8.935, 10.425, 20.512], [1.323, 8.634, 24.566], [9.521, 4.544, 18.542], [2.472, 6.884, 24.143], [9.17, 3.518, 20.375], [6.258, 3.382, 22.746], [10.071, 1.701, 20.992], [7.373, 1.196, 20.56], [3.279, 3.324, 20.408], [1.008, 3.381, 22.746], [6.58, 5.13, 24.566], [7.174, 6.031, 15.874], [2.399, 8.737, 20.58], [8.908, 7.054, 15.969], [2.474, 3.381, 24.14], [7.702, 5.234, 20.73], [10.204, 7.055, 18.944], [1.001, 6.883, 22.753], [4.946, 8.515, 20.777], [0.999, 10.384, 22.752], [8.716, 6.962, 20.322], [2.47, 10.385, 24.143], [9.016, 8.633, 24.509], [8.108, 0.345, 14.225], [6.061, 8.454, 18.648], [3.765, 1.634, 24.515], [3.73, 3.38, 22.557], [6.234, 5.069, 19.324], [6.25, 6.884, 22.755], [1.328, 5.131, 24.566], [10.386, 8.634, 23.039], [5.141, 5.131, 23.042], [6.804, 9.244, 16.988], [7.691, 8.875, 20.0], [10.108, 8.62, 20.948], [8.971, 10.384, 22.552], [4.771, 6.567, 18.79], [5.29, 10.498, 19.086], [6.576, 8.633, 24.569], [1.316, 3.309, 19.444], [7.279, 6.775, 18.768], [1.323, 1.637, 24.567], [7.119, 1.426, 17.67], [8.35, 3.316, 17.343], [2.398, 5.206, 20.473], [3.769, 5.132, 24.511], [9.015, 1.628, 24.512], [4.538, 8.726, 12.771], [4.084, 6.749, 10.898], [10.276, 1.976, 13.63], [2.557, 8.112, 16.078], [4.358, 1.292, 14.572], [5.399, 6.873, 16.32], [1.408, 2.279, 16.984], [0.003, 5.857, 14.137], [4.834, 3.259, 19.076], [2.486, 1.296, 19.911], [4.89, 5.162, 20.921], [3.275, 5.62, 15.36], [5.875, 1.714, 15.289], [2.21, 4.022, 16.022], [7.782, 2.95, 13.368], [6.116, 1.723, 19.304], [7.859, 0.126, 16.193], [3.906, 5.458, 12.526], [9.398, 10.092, 16.716], [3.616, 6.68, 16.912], [9.605, 2.134, 18.564], [3.432, 0.195, 15.897], [6.708, 4.592, 17.228], [0.911, 1.546, 18.586], [1.934, 10.023, 17.944], [5.066, 9.906, 13.99], [4.258, 1.696, 12.594]]}, "structure_after_r2SCAN": {"cell_angstrom": [10.5, 10.5, 30.0], "elements": "Si O O Si Si Si Si O O Si Si O Si O O O O O O Si O O Si O O O O Si O Si O Si O O O O O O Si O O O Si O Si O Si Si O Si O Si Si O O Si O O O O O O O Si O Si O O O O O O O O O Hf Hf Hf O O O Hf O Hf O Hf O Hf Hf Hf O O O Hf O O Hf Hf O O Hf Hf O O O Hf O O Hf O O Hf O O O O O Hf Hf O O Hf O O Hf O O Hf Hf O O O O O O O O O O O Hf O O O Nb O O O Nb O O O O O O O O Zr O Nb Nb Zr O Nb O O O Nb O O O", "tags": "000110000011010101110110011001011111011101001111100011011110010010101010121212222212222122112112112121211122111211212122112212222111211211211122111111111111111111111111111", "positions_angstrom": [[0.76, 0.581, 6.124], [4.452, 4.374, 8.29], [8.65, 3.185, 7.013], [0.989, 5.953, 12.649], [9.61, 4.709, 10.801], [4.683, 7.5, 6.824], [5.706, 1.906, 6.217], [0.191, 9.733, 6.831], [2.17, 0.05, 5.472], [8.631, 1.666, 6.424], [6.767, 8.976, 10.118], [3.632, 3.152, 14.795], [9.533, 9.768, 7.974], [8.924, 2.321, 15.682], [4.379, 6.017, 6.211], [10.541, 5.961, 11.311], [1.183, 1.844, 7.05], [1.906, 1.82, 11.658], [8.128, 4.909, 11.426], [7.301, 4.567, 12.812], [5.341, 3.475, 5.952], [5.834, 10.008, 9.251], [10.124, 6.063, 15.529], [3.704, 10.429, 7.727], [3.813, 7.754, 8.18], [1.852, 7.331, 12.557], [2.105, 8.284, 10.074], [9.352, 4.511, 7.617], [2.787, 3.875, 6.314], [3.234, 9.773, 16.735], [4.206, 8.718, 5.833], [8.884, 2.064, 14.079], [10.361, 9.929, 9.326], [9.062, 4.852, 15.746], [9.824, 1.058, 11.286], [10.448, 3.513, 11.424], [7.197, 1.58, 5.674], [5.971, 8.847, 11.506], [3.208, 4.339, 9.349], [4.752, 7.251, 13.487], [8.646, 0.603, 7.667], [3.11, 5.118, 17.573], [1.56, 3.396, 7.261], [2.054, 3.38, 8.806], [3.21, 7.202, 9.594], [4.364, 8.992, 17.618], [1.721, 8.638, 11.609], [3.46, 2.142, 11.302], [2.925, 9.577, 12.178], [7.62, 7.162, 7.972], [9.89, 1.242, 5.431], [4.726, 0.668, 8.757], [9.722, 10.042, 10.797], [7.586, 3.611, 19.202], [8.622, 8.436, 7.969], [0.348, 2.092, 11.989], [7.01, 7.45, 9.496], [3.942, 1.315, 9.985], [3.635, 3.753, 10.816], [9.582, 4.357, 9.213], [0.354, 4.46, 6.982], [2.185, 4.87, 12.808], [4.675, 0.869, 5.497], [4.265, 4.461, 6.666], [8.189, 9.589, 10.613], [3.661, 10.243, 6.102], [2.484, 5.778, 9.323], [8.454, 5.859, 7.388], [0.211, 9.178, 11.752], [5.608, 1.663, 7.834], [7.353, 5.732, 13.934], [6.298, 7.531, 7.085], [10.467, 5.528, 20.72], [6.779, 1.959, 24.422], [2.425, 7.367, 18.491], [5.341, 1.958, 22.897], [3.97, 10.616, 20.337], [10.597, 5.454, 22.892], [6.453, 10.707, 22.61], [9.224, 5.452, 24.361], [3.928, 7.214, 22.417], [10.591, 1.958, 22.894], [0.892, 5.716, 16.487], [5.339, 8.959, 22.902], [3.926, 10.711, 22.414], [7.926, 10.706, 23.995], [9.186, 3.698, 22.409], [3.737, 7.186, 20.268], [7.929, 7.206, 23.995], [7.93, 3.703, 23.993], [4.966, 1.953, 20.826], [5.703, 4.485, 12.493], [3.968, 8.963, 24.374], [1.123, 5.63, 18.729], [10.617, 10.682, 19.018], [9.179, 7.208, 22.41], [1.121, 8.95, 19.095], [9.142, 10.737, 20.374], [1.527, 8.958, 24.422], [9.712, 4.85, 18.408], [2.676, 7.208, 23.999], [9.384, 3.836, 20.236], [6.462, 3.706, 22.601], [10.285, 2.015, 20.848], [7.568, 1.482, 20.442], [3.499, 3.664, 20.27], [1.213, 3.706, 22.602], [6.785, 5.454, 24.422], [7.384, 6.311, 15.805], [2.604, 9.052, 20.435], [9.142, 7.314, 15.797], [2.678, 3.706, 23.996], [7.908, 5.552, 20.591], [10.405, 7.372, 18.786], [1.206, 7.208, 22.609], [5.15, 8.834, 20.63], [1.204, 10.709, 22.608], [8.926, 7.27, 20.17], [2.674, 10.709, 23.998], [9.22, 8.958, 24.365], [8.301, 0.544, 14.138], [6.256, 8.745, 18.548], [3.969, 1.958, 24.371], [3.935, 3.704, 22.413], [6.444, 5.366, 19.19], [6.454, 7.209, 22.611], [1.533, 5.455, 24.422], [10.59, 8.959, 22.894], [5.346, 5.455, 22.898], [6.99, 9.473, 16.867], [7.904, 9.181, 19.856], [10.316, 8.933, 20.8], [9.176, 10.709, 22.408], [4.973, 6.868, 18.663], [5.473, 10.801, 18.938], [6.78, 8.957, 24.425], [1.528, 3.632, 19.31], [7.489, 7.071, 18.607], [1.527, 1.961, 24.423], [7.331, 1.682, 17.575], [8.539, 3.571, 17.233], [2.599, 5.534, 20.324], [3.973, 5.457, 24.367], [9.22, 1.953, 24.368], [4.637, 8.921, 12.775], [4.151, 6.817, 10.879], [10.445, 2.097, 13.558], [2.773, 8.422, 15.919], [4.601, 1.548, 14.512], [5.584, 7.132, 16.193], [1.627, 2.563, 16.854], [0.117, 5.946, 13.991], [5.042, 3.559, 18.928], [2.701, 1.619, 19.772], [5.081, 5.457, 20.777], [3.442, 5.912, 15.204], [6.156, 1.887, 15.201], [2.458, 4.294, 15.892], [7.973, 3.159, 13.301], [6.316, 2.018, 19.185], [8.043, 0.358, 16.104], [4.084, 5.603, 12.564], [9.581, 10.334, 16.633], [3.818, 6.979, 16.789], [9.814, 2.447, 18.45], [3.646, 0.531, 15.844], [6.899, 4.862, 17.124], [1.129, 1.86, 18.468], [2.148, 10.315, 17.824], [5.203, 10.094, 13.982], [4.402, 1.793, 12.536]]}, "run_times": ["melt and quench of 2 cells with the learned potential PET-MAD, 64 runs (171 atoms): 4,089 to 6,558 s each on 4 vCPUs (AMD EPYC).", "r²SCAN relaxation, 128 runs (171 atoms): 105 to 1,025 s each on 16 vCPUs (AMD EPYC, Intel Xeon).", "HSE06 single point, 4 runs (171 atoms): 503 to 756 s each on 16 vCPUs (AMD EPYC)."]}